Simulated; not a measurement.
{"formula": "InTaO4", "space_group": "Pnc2", "property": "spontaneous polarisation and its reversal", "method": {"name": "r²SCAN, by the Berry phase along a path from a relaxed non-polar structure, at 0 K", "program": "The DFT code, with our own scripts for that structure, the path, the branch and the barrier", "known_error": "In our tests on 22 ferroelectric phases, the polarisation at 0 K was typically 28% from the one measured at finite temperature and usually too high, by half or more in all five with barriers under 5 meV per atom. At worst it was 6.6 times the measured one in SrBi₂Ta₂O₉ and 3.5 times in Sn₂P₂S₆, or 1.9 and 2.3 times other published values, which we took up only after seeing those misses. No measurement tests the barrier or the field."}, "notes": ["The polarisation by this route is the change from the reference, a non-polar structure halfway to the reversed crystal, on the one branch that the Berry phase follows over 7 points of a path from there to the crystal, which are interpolated and not relaxed. It is the charge that this route carries, and one that moves other atoms, or turns whole molecules, can give another size or the opposite sign.", "The reference was relaxed with its symmetry held, and is given with its own axes, origin and order of sites.", "The reference is the top of the path. Another route could be easier.", "The ideal field comes from the path's steepest slope of the energy against the polarisation, with the whole crystal turning over at once. Real crystals switch at far lower fields, by moving the walls between domains, if they don't break down first.", "Of two far references that were found, DFT was given only the one that a learned potential, PET-OMat, chose after relaxing each itself. No value here is the potential's.", "The values leave out spin–orbit coupling.", "The remaining notes are on the crystal's structure and ground state.", "In a wide-gap oxide of Ti, V, Nb, Ta, Mo or W, the gap in r²SCAN is typically 0 to 15% below the measured edge of absorption, by our tests."], "caution": "Some of these results are doubtful; see the notes after them.", "values": {"spontaneous_polarisation_μC_per_cm2": null, "switching_barrier_upper_bound_meV_per_atom": 78.7, "polar_well_depth_upper_bound_meV_per_atom": 78.7, "ideal_switching_field_upper_bound_MV_per_cm": 219, "polarisation_by_this_route_μC_per_cm2": 5.9, "its_components_along_the_axes_μC_per_cm2": {"c": -5.9}, "quanta_between_branches_μC_per_cm2": {"c": 63.7}, "shifts_along_the_polarisation_Å": {"In": -0.41, "Ta": 0.38, "O1": -0.21, "O2": 0.21}, "reference_band_gap_eV": 2.98, "reference_energy_above_the_crystal_meV_per_atom": 78.7, "reference_structure": {"space_group": "Pban", "origin_choice": 2, "cell": {"a": 5.051, "b": 5.373, "c": 5.039}, "sites": [["In", "2a", 0.25, 0.25, 0], ["Ta", "2c", 0.75, 0.25, 0.5], ["O", "8m", 0.0266, 0.5734, 0.2606]]}}, "structure": {"cell": {"a": 5.237, "b": 4.804, "c": 5.774}, "sites": [["In", "2a", 0, 0, 0], ["Ta", "2b", 0.5, 0, 0.3624], ["O", "4c", 0.1922, 0.2095, 0.2879], ["O", "4c", 0.3483, 0.7409, 0.5689]], "relaxed_in": "r²SCAN", "starting_structure": "a calculated one from the Alexandria database"}, "ground_state": {"method": "r²SCAN", "program": "dft", "energy_above_hull_meV_per_atom": 30, "magnetic_order": "none"}, "notes_on_the_results": {"notes": ["The polarisation is given as this route's and not as the crystal's, since the route carries so little charge for its barrier that a field is unlikely to drive it.", "The shifts of the crystal's sites run from the reference to the crystal, and are measured from the mean of the O atoms. The largest shift in any direction is 0.53 Å, of O.", "The path has a gap at every point that was calculated.", "Another reference, in space group Pmna, lies 234 meV per atom above the crystal. Its unrelaxed path's barrier is 234 meV per atom. By that route the polarisation would be 121 μC/cm² along +c, since other atoms end in other places, and so more or less charge is carried across the crystal.", "Another reference, in space group P2/c, lies 247 meV per atom above the crystal. Its unrelaxed path's barrier is 247 meV per atom. By that route the polarisation would be 25.9 μC/cm² along +c, since other atoms end in other places, and so more or less charge is carried across the crystal.", "Another reference, in space group Pmna, lies 234 meV per atom above the crystal. Its unrelaxed path's barrier is 338 meV per atom. By that route the polarisation would be 133 μC/cm² along −c, since other atoms end in other places, and so more or less charge is carried across the crystal.", "The search went on to far references, which take a large shear, or a shift of over 1.2 Å for some atom or 0.56 Å as a root mean square. Their paths' values are printed only for comparison, since a real crystal may well not switch by so long a route.", "A far one, in space group P2_1/c, lies 101 meV per atom above the crystal. Its unrelaxed path's barrier is 520 meV per atom, and it carries 5.9 μC/cm².", "The remaining notes are on the crystal's structure and ground state.", "The crystal lies 30 meV per atom above another structure of this formula, a measured one (COD 4329321) in space group P2/c."]}, "run_times": {"this_property": ["r²SCAN relaxation, 10 runs (12 atoms): from 6 s (54 k-points, 2 steps) to 17 s (72 k-points, 12 steps) on 4 vCPUs (AMD EPYC), summing to 1.8 min.", "r²SCAN single point, 5 runs (12 atoms): from 11 s (300 k-points) to 14 s (270 k-points) on 4 vCPUs (AMD EPYC), summing to 61 s.", "r²SCAN single point with band energies, 8 runs (12 atoms): from 6 s (72 k-points, bands at 4 k-points) to 15 s (54 k-points, bands at 95 k-points) on 4 vCPUs (AMD EPYC), summing to 75 s.", "r²SCAN single point with band energies, 2 runs (12 atoms): 6 s (72 k-points, bands at 139 k-points) and 8 s (60 k-points, bands at 144 k-points) on 16 vCPUs (AMD EPYC).", "r²SCAN single point with Berry-phase polarisation, 36 runs (12 atoms): from 15 s (5×5×5 k-mesh) to 46 s (150 k-points) on 4 vCPUs (AMD EPYC), summing to 16 min.", "The learned potential PET-OMat, screening of polarisation-switching paths (12 atoms, 2 paths): 21 s on 4 vCPUs (AMD EPYC).", "Together these used 85 vCPU-minutes."]}}